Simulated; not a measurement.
{"formula": "C6H8KNO4", "space_group": "C2/c", "property": "effective masses", "method": {"name": "r²SCAN+rVV10 without spin–orbit coupling or phonons, as the bare bands' conductivity masses, averaged over each edge's carriers at 300 K", "program": "The DFT code and BoltzTraP2 26.3.1"}, "notes": ["The layers lie in the bc plane.", "A carrier's mass is the harmonic mean over directions.", "The distance to the next band is the least at one k-point, among the states within 0.1 eV of the edge.", "A density-of-states mass gives the effective density of states at 300 K, and can lie under the conductivity mass where a band isn't parabolic.", "Values are capped at 50 mₑ. A heavier mass is only rough, and the interpolation's noise can make it far too light.", "Coordinates of k are in the reciprocal axes of the conventional cell.", "The remaining notes are on the crystal's structure and ground state.", "The gap in r²SCAN+rVV10 is typically 20 to 30% too narrow, by our tests."], "caution": "Some of these results are doubtful; see the notes after them.", "structure": {"cell": {"a": 23.589, "b": 5.223, "c": 14.166, "beta": 114.64}, "sites": [["K", "8f", 0.2304, 0.0747, 0.3882], ["C", "8f", 0.047, 0.4281, 0.9188], ["C", "8f", 0.0651, 0.1077, 0.157], ["C", "8f", 0.1133, 0.0942, 0.673], ["C", "8f", 0.1246, 0.2705, 0.5133], ["C", "8f", 0.1283, 0.2726, 0.7469], ["C", "8f", 0.1441, 0.0978, 0.6005], ["O", "8f", 0.0711, 0.3907, 0.502], ["O", "8f", 0.1492, 0.3137, 0.4537], ["O", "8f", 0.2031, 0.2368, 0.1903], ["O", "8f", 0.2212, 0.0834, 0.0622], ["N", "8f", 0.1902, 0.0752, 0.117], ["H", "8f", 0.0022, 0.369, 0.9157], ["H", "8f", 0.0253, 0.0828, 0.0818], ["H", "8f", 0.0415, 0.4832, 0.3457], ["H", "8f", 0.0481, 0.1, 0.218], ["H", "8f", 0.0786, 0.2647, 0.9348], ["H", "8f", 0.0838, 0.2986, 0.1565], ["H", "8f", 0.1065, 0.2779, 0.8008], ["H", "8f", 0.1631, 0.4168, 0.7557]], "relaxed_in": "r²SCAN+rVV10", "starting_structure": "a measured one from the Crystallography Open Database"}, "values": {"electron_mass_mₑ": 14, "electron_masses_by_direction_mₑ": {"along b": 4.9, "at 8° from c": "over 50", "at 8° from the normal to the bc plane": "over 50"}, "electron_mass_within_layers_mₑ": 9.2, "electron_density_of_states_mass_mₑ": 14, "effective_density_of_conduction_states_at_300_K_per_cm3": 1.3e+21, "conduction_bottom_at": "zone-boundary point k = (0.5, 0.5, 0)", "distance_to_the_next_conduction_band_eV": 0.0, "hole_mass_mₑ": 41, "hole_masses_by_direction_mₑ": {"at 10° from c": 29, "along b": 45, "at 10° from the normal to the bc plane": "over 50"}, "hole_mass_within_layers_mₑ": 36, "hole_density_of_states_mass_mₑ": 16, "effective_density_of_valence_states_at_300_K_per_cm3": 1.7e+21, "valence_top_at": "zone-boundary point k = (1, 0, 0)", "distance_to_the_next_valence_band_eV": 0.0}, "ground_state": {"method": "r²SCAN+rVV10", "program": "dft", "energy_above_hull_meV_per_atom": 360, "magnetic_order": "none"}, "notes_on_the_results": {"notes": ["Electrons, whose edge lies at the zone-boundary point k = (0.5, 0.5, 0): 4.94 mₑ along b, 68 at 8° from c and 270 at 8° from the normal to the bc plane, with a harmonic mean of 13.6. Within the layers the mass runs from 4.94 mₑ along b to 69 along c, with a harmonic mean of 9.22, or 8.99 with the heavier counted as 50. Their density-of-states mass, with all bands and valleys, is 13.9 mₑ. At the edge's own wavevector, the next band lies 0.01 eV higher. Among the states within 0.1 eV of the edge, that vertical distance falls to zero.", "Holes, whose edge lies at the zone-boundary point k = (1, 0, 0): 29.2 mₑ at 10° from c, 44.7 along b and 58 at 10° from the normal to the bc plane, with a harmonic mean of 40.6. Within the layers the mass runs from 29.6 mₑ along c to 44.7 along b, with a harmonic mean of 35.6. Their density-of-states mass, with all bands and valleys, is 16.3 mₑ. At the edge's own wavevector, the next band lies 0.05 eV lower. Among the states within 0.1 eV of the edge, that vertical distance falls to zero.", "The interpolation failed our checks on a uniform k-mesh of 81 points, so these masses are from one of 180, with any finer points near the band edges."], "on_the_method": {"known_error": "We have no test on bands as narrow as its electrons' and holes', whose masses depend strongly on the functional, and whose real carriers often hop as small polarons."}}, "run_times": {"this_property": ["r²SCAN+rVV10 single point with band energies, 11 runs (80 atoms, 20 k-points): from 11 s (bands at 2 k-points) to 99 s (bands at 320 k-points) on 16 vCPUs (AMD EPYC), summing to 9.5 min.", "BoltzTraP2, band interpolation and Boltzmann transport, 2 runs (80 atoms, 12 bands): 4 s (97 irreducible k-points) and 4 s (382 irreducible k-points) on 4 vCPUs (AMD EPYC).", "Together these used 2.6 vCPU-hours."]}}